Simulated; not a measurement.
{"material": "amorphous Al₂O₃ on Si", "family": "amorphous insulators on silicon, germanium and other cubic channels", "design": {"channel": "Si", "host": "Al", "guest": null, "share": 0.2, "nitrogen": 0}, "what": "one periodic stack of amorphous Al₂O₃ and Si(001), with two interfaces", "formula": "Al54O97Si88", "method": "A stack is periodic, with two abrupt interfaces on Si(001), and has no native oxide, interlayer, hydrogen or fixed charge. The insulator has just enough extra anions to take the electrons of the faces' cut bonds. The insulator was melted and quenched between the faces by the learned potential PET-MAD, with every mass set to 25 u, under restraints that keep the channel whole, its back bonds free of anions, the anions apart and the film unpolarised. Then r²SCAN relaxed it for up to about eight steps at one k-point, with the channel's inner planes held, and lined up the two sides by the potentials at their atoms. The insulator's edges are medians over 6 cells of the glass alone, which PET-MAD quenched and r²SCAN relaxed. They are from PBE0 with 1/ε∞ of exact exchange, in one snapshot of PET-MAD's zero-point and 300 K vibrations. The channel's edges are HSE06's at r²SCAN's lattice, with the valence edge raised as spin–orbit coupling raises r²SCAN's. The code is our DFT code, but for the channel's lattice and spin–orbit shift and the glass's ε∞, which are VASP's.", "check_against_measurements": {"summary": "This method failed its check, against internal photoemission from one group on 12 channels and photoemission from seven groups on silicon. Between channels, a change in the insulator's conduction edge over the channel's valence edge was 0.68 eV off (root mean square), where 0.5 was allowed and predicting no change gives 0.70. A change of insulator was 0.69 eV off for electrons, against 0.64, and 0.87 for holes, against 0.92. Without silica, both were about twice as far off as predicting no change. Against internal photoemission, the conduction edges of insulators other than silica lay 0.5 eV too low on silicon, on average, and 0.5 eV too high on germanium. Barriers for holes were 0.7 eV too high on average, and Al₂O₃'s and HfO₂'s on silicon 0.9 to 2.3 eV too high. Nine of the alloy channels weren't compared, SiGe among them. The channel's gap, which the barrier for electrons subtracts, is unchecked, as are the density, the permittivity and the bonds.", "properties": {}}, "caveats": ["The potential feels no long-range field, and it sets where the ions near the interface end up, and so the interface's dipole. Melting eight pairs again in r²SCAN moved their mean barriers by up to 0.7 eV, and the standard errors leave that out.", "A stack has a gap if r²SCAN gives it over 0.3 eV at its one k-point. The others are averaged in, and the mean is unsound if they are the majority.", "By our own rule, a cell is partly crystallised if its cations' strongest Bragg peak is over half a perfect crystal's. Glassy ones have 0.15 to 0.4 of it, and some lie between.", "The hybrid's gaps of these glasses can miss those of real films by about 2 eV either way. Silica's is 9.9 eV against a measured 8.9 (Afanas'ev and Stesmans, 2000)."], "why_null": "On silicon, melts by this potential put the conduction edges of Al₂O₃, AlN and ZrO₂ 0.9 to 1.7 eV below those from internal photoemission, so such melts' barriers are left null where the cations are mostly Al or mostly Zr.", "against_photoemission": "In this design's mean, the insulator's conduction edge over the channel's valence edge is 1.12 eV below the median of 4 series of measurements (whose values span 0.6 eV), and the barrier for holes is 1.76 eV above the median of 6 series of measurements (whose values span 1.0 eV).", "this_stack": {"electron_barrier_ev": null, "hole_barrier_ev": null, "r2scan_gap_at_one_k_point_ev": 0.691}, "mean_of_all_stacks": {"electron_barrier_ev": null, "hole_barrier_ev": null, "percent_with_a_gap": 90.0}, "partly_crystallised": false, "strongest_bragg_peak_of_the_cations": 0.264, "mean_atom_of_the_channel_faces": {"bonds_to_insulator_anions": 2.0, "bonds_to_insulator_cations": 0.0, "bonds_along_the_face": 0.0, "share_with_under_four_bonds": 0.0}, "largest_force_left_ev_angstrom": 0.069, "quench_ps": 13.8, "structure_from_learned_potential": {"lattice_angstrom": [[10.88, 0.0, 0.0], [0.0, 10.88, 0.0], [0.0, 0.0, 30.856]], "sites_fractional": [["Si", 0.9796, 0.9799, 0.438], ["Si", 0.2775, 0.2568, 0.4415], ["Si", 0.0224, 0.5045, 0.4452], ["Si", 0.2156, 0.723, 0.4401], ["Si", 0.5266, 0.0016, 0.4408], ["Si", 0.7095, 0.2313, 0.4473], ["Si", 0.4692, 0.4797, 0.4445], ["Si", 0.7881, 0.761, 0.4494], ["Si", 0.1284, 0.366, 0.3991], ["Si", 0.3801, 0.1123, 0.3977], ["Si", 0.1174, 0.868, 0.3946], ["Si", 0.3685, 0.6222, 0.3986], ["Si", 0.6173, 0.376, 0.3999], ["Si", 0.865, 0.1294, 0.4008], ["Si", 0.6378, 0.8614, 0.3996], ["Si", 0.8793, 0.6154, 0.4011], ["Si", 0.9962, 0.2478, 0.3549], ["Si", 0.2482, 0.9961, 0.3533], ["Si", 0.9934, 0.7425, 0.3523], ["Si", 0.2474, 0.4963, 0.3533], ["Si", 0.4984, 0.2478, 0.3535], ["Si", 0.7496, 0.9983, 0.354], ["Si", 0.4997, 0.7473, 0.3551], ["Si", 0.748, 0.4979, 0.3556], ["Si", 0.125, 0.125, 0.3085], ["Si", 0.375, 0.375, 0.3085], ["Si", 0.125, 0.625, 0.3085], ["Si", 0.375, 0.875, 0.3085], ["Si", 0.625, 0.125, 0.3085], ["Si", 0.875, 0.375, 0.3085], ["Si", 0.625, 0.625, 0.3085], ["Si", 0.875, 0.875, 0.3085], ["Si", 0.0, 0.0, 0.2644], ["Si", 0.25, 0.25, 0.2644], ["Si", 0.0, 0.5, 0.2644], ["Si", 0.25, 0.75, 0.2644], ["Si", 0.5, 0.0, 0.2644], ["Si", 0.75, 0.25, 0.2644], ["Si", 0.5, 0.5, 0.2644], ["Si", 0.75, 0.75, 0.2644], ["Si", 0.125, 0.375, 0.2204], ["Si", 0.375, 0.125, 0.2204], ["Si", 0.125, 0.875, 0.2204], ["Si", 0.375, 0.625, 0.2204], ["Si", 0.625, 0.375, 0.2204], ["Si", 0.875, 0.125, 0.2204], ["Si", 0.625, 0.875, 0.2204], ["Si", 0.875, 0.625, 0.2204], ["Si", 0.0, 0.25, 0.1763], ["Si", 0.25, 0.0, 0.1763], ["Si", 0.0, 0.75, 0.1763], ["Si", 0.25, 0.5, 0.1763], ["Si", 0.5, 0.25, 0.1763], ["Si", 0.75, 0.0, 0.1763], ["Si", 0.5, 0.75, 0.1763], ["Si", 0.75, 0.5, 0.1763], ["Si", 0.125, 0.125, 0.1322], ["Si", 0.375, 0.375, 0.1322], ["Si", 0.125, 0.625, 0.1322], ["Si", 0.375, 0.875, 0.1322], ["Si", 0.625, 0.125, 0.1322], ["Si", 0.875, 0.375, 0.1322], ["Si", 0.625, 0.625, 0.1322], ["Si", 0.875, 0.875, 0.1322], ["Si", 0.9972, 0.0038, 0.0865], ["Si", 0.2532, 0.249, 0.0872], ["Si", 0.0032, 0.4938, 0.0885], ["Si", 0.2491, 0.7556, 0.0882], ["Si", 0.5, 0.9988, 0.0865], ["Si", 0.7517, 0.254, 0.0881], ["Si", 0.4958, 0.5019, 0.0888], ["Si", 0.7488, 0.756, 0.0887], ["Si", 0.1341, 0.3774, 0.0423], ["Si", 0.3748, 0.1229, 0.0413], ["Si", 0.1237, 0.8776, 0.0429], ["Si", 0.3773, 0.6334, 0.0451], ["Si", 0.6207, 0.3773, 0.0457], ["Si", 0.8847, 0.1431, 0.0418], ["Si", 0.6331, 0.8828, 0.0411], ["Si", 0.8759, 0.6249, 0.0493], ["Si", 0.0375, 0.2394, 0.9933], ["Si", 0.2304, 0.0151, 0.9967], ["Si", 0.0167, 0.7244, 0.0045], ["Si", 0.2352, 0.5311, 0.0011], ["Si", 0.5184, 0.237, 0.9999], ["Si", 0.7384, 0.0422, 0.0004], ["Si", 0.5242, 0.7319, 0.0009], ["Si", 0.7296, 0.5255, 0.0069], ["Al", 0.5547, 0.7827, 0.9064], ["Al", 0.828, 0.484, 0.9122], ["O", 0.9153, 0.0048, 0.5575], ["O", 0.066, 0.9697, 0.802], ["O", 0.7993, 0.4711, 0.9649], ["O", 0.001, 0.1853, 0.6325], ["O", 0.3079, 0.3058, 0.6145], ["Al", 0.2444, 0.1541, 0.8763], ["Al", 0.0798, 0.4173, 0.6964], ["O", 0.1193, 0.6167, 0.4584], ["O", 0.7183, 0.1865, 0.7506], ["O", 0.9983, 0.1536, 0.7605], ["Al", 0.1824, 0.9275, 0.6634], ["O", 0.0878, 0.2005, 0.8549], ["O", 0.7289, 0.2905, 0.495], ["Al", 0.8353, 0.5066, 0.7342], ["Al", 0.9915, 0.9949, 0.7451], ["O", 0.7733, 0.7832, 0.5899], ["O", 0.2326, 0.287, 0.9079], ["Al", 0.7095, 0.3579, 0.5451], ["Al", 0.4853, 0.9792, 0.6654], ["Al", 0.5828, 0.5917, 0.766], ["O", 0.7047, 0.4404, 0.8763], ["O", 0.5857, 0.2719, 0.5743], ["O", 0.8521, 0.3313, 0.5707], ["Al", 0.9899, 0.0542, 0.6626], ["Al", 0.7238, 0.9698, 0.6913], ["O", 0.4217, 0.485, 0.5844], ["O", 0.9061, 0.9029, 0.8826], ["O", 0.4635, 0.8982, 0.8768], ["O", 0.1116, 0.3991, 0.6404], ["Al", 0.4073, 0.7392, 0.832], ["Al", 0.9665, 0.7466, 0.6973], ["Al", 0.0453, 0.9265, 0.5736], ["O", 0.2266, 0.9934, 0.866], ["O", 0.375, 0.3655, 0.4523], ["O", 0.6798, 0.5169, 0.5542], ["O", 0.4521, 0.2224, 0.7346], ["Al", 0.2255, 0.9803, 0.8087], ["O", 0.7019, 0.9239, 0.7476], ["Al", 0.5176, 0.0546, 0.8586], ["O", 0.871, 0.0399, 0.6998], ["Al", 0.1225, 0.1329, 0.5141], ["O", 0.3065, 0.6065, 0.8084], ["O", 0.0504, 0.0336, 0.4797], ["Al", 0.8199, 0.3941, 0.8363], ["Al", 0.9407, 0.8772, 0.8267], ["O", 0.7013, 0.4079, 0.7166], ["O", 0.4834, 0.9258, 0.4828], ["O", 0.9518, 0.5893, 0.7055], ["O", 0.2652, 0.7914, 0.4832], ["O", 0.8586, 0.6318, 0.8884], ["O", 0.582, 0.4845, 0.8057], ["Al", 0.9766, 0.1409, 0.8175], ["Al", 0.1729, 0.2419, 0.6435], ["O", 0.706, 0.8265, 0.9132], ["O", 0.9456, 0.8328, 0.7472], ["Al", 0.703, 0.7484, 0.6422], ["Al", 0.6052, 0.2482, 0.708], ["O", 0.4001, 0.1574, 0.8645], ["O", 0.9403, 0.373, 0.7261], ["O", 0.3235, 0.8584, 0.7962], ["Al", 0.5203, 0.5689, 0.5458], ["O", 0.2077, 0.6145, 0.6204], ["O", 0.0125, 0.3029, 0.9468], ["O", 0.7634, 0.0927, 0.6055], ["O", 0.1752, 0.0106, 0.5524], ["O", 0.6248, 0.9783, 0.5546], ["O", 0.3715, 0.906, 0.5596], ["O", 0.9322, 0.405, 0.8784], ["O", 0.5402, 0.7239, 0.5522], ["Al", 0.7671, 0.9814, 0.9031], ["O", 0.3379, 0.8992, 0.6478], ["O", 0.4697, 0.0785, 0.6165], ["Al", 0.7075, 0.0515, 0.785], ["Al", 0.5613, 0.5041, 0.8598], ["Al", 0.862, 0.7737, 0.916], ["O", 0.471, 0.7746, 0.9535], ["Al", 0.3039, 0.4493, 0.8325], ["O", 0.4692, 0.2952, 0.955], ["O", 0.8073, 0.0154, 0.9551], ["O", 0.549, 0.0484, 0.8008], ["O", 0.7657, 0.7145, 0.4989], ["Al", 0.2229, 0.6558, 0.676], ["O", 0.2779, 0.7465, 0.8744], ["O", 0.5244, 0.6639, 0.8685], ["O", 0.8142, 0.7723, 0.8126], ["O", 0.2786, 0.9555, 0.9511], ["O", 0.862, 0.2619, 0.8111], ["O", 0.8535, 0.021, 0.8099], ["O", 0.1235, 0.6271, 0.9886], ["Al", 0.3066, 0.89, 0.9017], ["Al", 0.0883, 0.6273, 0.5735], ["O", 0.9454, 0.7676, 0.9615], ["O", 0.2202, 0.0853, 0.636], ["O", 0.0367, 0.929, 0.6296], ["Al", 0.8703, 0.2486, 0.7518], ["O", 0.1393, 0.4774, 0.5574], ["O", 0.1149, 0.7847, 0.5583], ["O", 0.1844, 0.2754, 0.7039], ["Al", 0.7852, 0.7877, 0.7555], ["O", 0.6085, 0.0925, 0.6858], ["Al", 0.2406, 0.8643, 0.5299], ["O", 0.7257, 0.6391, 0.7439], ["O", 0.933, 0.5893, 0.5652], ["O", 0.5416, 0.3457, 0.6605], ["Al", 0.4675, 0.342, 0.6083], ["O", 0.6155, 0.8816, 0.6565], ["O", 0.2972, 0.4899, 0.956], ["O", 0.1987, 0.5244, 0.7107], ["O", 0.97, 0.4402, 0.4888], ["O", 0.5078, 0.7313, 0.7822], ["O", 0.6166, 0.1152, 0.4564], ["O", 0.624, 0.1348, 0.9884], ["O", 0.0381, 0.2326, 0.547], ["O", 0.8175, 0.8017, 0.6806], ["O", 0.4371, 0.9527, 0.7229], ["Al", 0.4033, 0.8124, 0.748], ["Al", 0.5143, 0.8695, 0.5337], ["Al", 0.3258, 0.5439, 0.7469], ["Al", 0.6072, 0.1138, 0.588], ["O", 0.6689, 0.0678, 0.8734], ["Al", 0.0757, 0.336, 0.8946], ["Al", 0.9114, 0.1794, 0.5827], ["O", 0.1309, 0.1227, 0.9837], ["O", 0.4182, 0.4324, 0.8735], ["O", 0.859, 0.5121, 0.7987], ["O", 0.1639, 0.4835, 0.8605], ["Al", 0.9935, 0.3994, 0.5428], ["Al", 0.1727, 0.6453, 0.849], ["O", 0.482, 0.5249, 0.7262], ["Al", 0.8917, 0.6407, 0.8313], ["Al", 0.7728, 0.9438, 0.5742], ["O", 0.5002, 0.5276, 0.4923], ["O", 0.12, 0.7761, 0.6815], ["Al", 0.4428, 0.0768, 0.7597], ["O", 0.8832, 0.8763, 0.4568], ["O", 0.6293, 0.6271, 0.988], ["O", 0.0358, 0.7183, 0.8338], ["Al", 0.7856, 0.6482, 0.5499], ["O", 0.1029, 0.0086, 0.7041], ["O", 0.3308, 0.7008, 0.7178], ["O", 0.2874, 0.1087, 0.7779], ["Al", 0.2898, 0.2555, 0.7462], ["Al", 0.3257, 0.0106, 0.6006], ["O", 0.6417, 0.6068, 0.6516], ["Al", 0.3609, 0.3734, 0.9258], ["O", 0.2409, 0.2042, 0.4888], ["Al", 0.2431, 0.4564, 0.6016], ["Al", 0.5915, 0.4885, 0.6828], ["O", 0.297, 0.391, 0.7787]]}, "structure_after_r2scan": {"lattice_angstrom": [[10.88, 0.0, 0.0], [0.0, 10.88, 0.0], [0.0, 0.0, 30.856]], "sites_fractional": [["Si", 0.982, 0.9775, 0.4376], ["Si", 0.2753, 0.2599, 0.4399], ["Si", 0.0214, 0.5066, 0.4426], ["Si", 0.2158, 0.7228, 0.4384], ["Si", 0.526, 0.0054, 0.4388], ["Si", 0.7095, 0.233, 0.446], ["Si", 0.4688, 0.4797, 0.4429], ["Si", 0.7838, 0.7647, 0.4475], ["Si", 0.128, 0.368, 0.3978], ["Si", 0.3782, 0.1145, 0.3973], ["Si", 0.1183, 0.8685, 0.3939], ["Si", 0.37, 0.6239, 0.3981], ["Si", 0.6174, 0.3767, 0.3992], ["Si", 0.8684, 0.1315, 0.402], ["Si", 0.637, 0.8643, 0.3988], ["Si", 0.8761, 0.6171, 0.4008], ["Si", 0.9967, 0.2481, 0.3543], ["Si", 0.2484, 0.9968, 0.3527], ["Si", 0.9931, 0.7426, 0.352], ["Si", 0.2487, 0.4978, 0.3527], ["Si", 0.4982, 0.2481, 0.3531], ["Si", 0.7522, 0.0002, 0.3541], ["Si", 0.5005, 0.7487, 0.3544], ["Si", 0.7478, 0.4981, 0.3547], ["Si", 0.125, 0.125, 0.3085], ["Si", 0.375, 0.375, 0.3085], ["Si", 0.125, 0.625, 0.3085], ["Si", 0.375, 0.875, 0.3085], ["Si", 0.625, 0.125, 0.3085], ["Si", 0.875, 0.375, 0.3085], ["Si", 0.625, 0.625, 0.3085], ["Si", 0.875, 0.875, 0.3085], ["Si", 0.0, 0.0, 0.2644], ["Si", 0.25, 0.25, 0.2644], ["Si", 0.0, 0.5, 0.2644], ["Si", 0.25, 0.75, 0.2644], ["Si", 0.5, 0.0, 0.2644], ["Si", 0.75, 0.25, 0.2644], ["Si", 0.5, 0.5, 0.2644], ["Si", 0.75, 0.75, 0.2644], ["Si", 0.125, 0.375, 0.2204], ["Si", 0.375, 0.125, 0.2204], ["Si", 0.125, 0.875, 0.2204], ["Si", 0.375, 0.625, 0.2204], ["Si", 0.625, 0.375, 0.2204], ["Si", 0.875, 0.125, 0.2204], ["Si", 0.625, 0.875, 0.2204], ["Si", 0.875, 0.625, 0.2204], ["Si", 0.0, 0.25, 0.1763], ["Si", 0.25, 0.0, 0.1763], ["Si", 0.0, 0.75, 0.1763], ["Si", 0.25, 0.5, 0.1763], ["Si", 0.5, 0.25, 0.1763], ["Si", 0.75, 0.0, 0.1763], ["Si", 0.5, 0.75, 0.1763], ["Si", 0.75, 0.5, 0.1763], ["Si", 0.125, 0.125, 0.1322], ["Si", 0.375, 0.375, 0.1322], ["Si", 0.125, 0.625, 0.1322], ["Si", 0.375, 0.875, 0.1322], ["Si", 0.625, 0.125, 0.1322], ["Si", 0.875, 0.375, 0.1322], ["Si", 0.625, 0.625, 0.1322], ["Si", 0.875, 0.875, 0.1322], ["Si", 0.9965, 0.0038, 0.0858], ["Si", 0.2516, 0.25, 0.0868], ["Si", 0.001, 0.4955, 0.0881], ["Si", 0.2483, 0.7554, 0.0876], ["Si", 0.5002, 0.9989, 0.0858], ["Si", 0.7518, 0.2533, 0.087], ["Si", 0.4954, 0.5021, 0.0884], ["Si", 0.7479, 0.7568, 0.0878], ["Si", 0.1309, 0.378, 0.0415], ["Si", 0.3731, 0.123, 0.0408], ["Si", 0.1217, 0.8768, 0.0415], ["Si", 0.3745, 0.6316, 0.0437], ["Si", 0.6195, 0.3774, 0.0447], ["Si", 0.8814, 0.1393, 0.0391], ["Si", 0.632, 0.8832, 0.0386], ["Si", 0.8735, 0.6256, 0.0477], ["Si", 0.0352, 0.2386, 0.9932], ["Si", 0.2287, 0.0161, 0.996], ["Si", 0.014, 0.7246, 0.0025], ["Si", 0.231, 0.5307, 0.9994], ["Si", 0.5153, 0.2375, 0.9994], ["Si", 0.7338, 0.0427, 0.9955], ["Si", 0.5206, 0.7315, 0.9998], ["Si", 0.726, 0.5265, 0.0054], ["Al", 0.5521, 0.7702, 0.9053], ["Al", 0.8258, 0.4745, 0.9107], ["O", 0.9085, 0.0063, 0.5573], ["O", 0.0663, 0.9605, 0.8004], ["O", 0.795, 0.4704, 0.9632], ["O", 0.9931, 0.1825, 0.6314], ["O", 0.2965, 0.3085, 0.6126], ["Al", 0.2419, 0.1404, 0.8794], ["Al", 0.0633, 0.4211, 0.6957], ["O", 0.1191, 0.6169, 0.4566], ["O", 0.7076, 0.1753, 0.7512], ["O", 0.9961, 0.1486, 0.7598], ["Al", 0.1746, 0.9254, 0.6623], ["O", 0.0845, 0.1878, 0.8551], ["O", 0.726, 0.2942, 0.494], ["Al", 0.8243, 0.495, 0.7333], ["Al", 0.9827, 0.9895, 0.7451], ["O", 0.7606, 0.7923, 0.591], ["O", 0.2294, 0.2806, 0.9065], ["Al", 0.7042, 0.3636, 0.5437], ["Al", 0.4753, 0.9778, 0.6625], ["Al", 0.575, 0.5851, 0.7659], ["O", 0.7014, 0.4293, 0.8746], ["O", 0.5769, 0.2776, 0.5726], ["O", 0.8493, 0.3356, 0.5684], ["Al", 0.9806, 0.0505, 0.6615], ["Al", 0.705, 0.9849, 0.6955], ["O", 0.412, 0.4888, 0.582], ["O", 0.9025, 0.8904, 0.8772], ["O", 0.4605, 0.8842, 0.8736], ["O", 0.1004, 0.3987, 0.6397], ["Al", 0.4031, 0.7348, 0.8313], ["Al", 0.9641, 0.7339, 0.6978], ["Al", 0.0394, 0.9269, 0.5717], ["O", 0.2247, 0.9824, 0.8653], ["O", 0.3731, 0.3671, 0.4518], ["O", 0.6739, 0.5217, 0.5537], ["O", 0.4375, 0.2237, 0.7328], ["Al", 0.2234, 0.9752, 0.808], ["O", 0.692, 0.9188, 0.7485], ["Al", 0.5087, 0.0385, 0.854], ["O", 0.8599, 0.0351, 0.6982], ["Al", 0.1208, 0.1309, 0.5128], ["O", 0.3015, 0.6006, 0.8073], ["O", 0.0568, 0.0196, 0.4808], ["Al", 0.8166, 0.3812, 0.8354], ["Al", 0.9392, 0.8623, 0.8209], ["O", 0.6869, 0.4015, 0.7145], ["O", 0.4803, 0.9303, 0.4808], ["O", 0.9503, 0.5735, 0.7053], ["O", 0.2656, 0.7892, 0.4821], ["O", 0.8547, 0.6223, 0.8857], ["O", 0.5713, 0.4754, 0.8046], ["Al", 0.9767, 0.1293, 0.8166], ["Al", 0.1635, 0.2421, 0.6436], ["O", 0.703, 0.8181, 0.9091], ["O", 0.9428, 0.8255, 0.7467], ["Al", 0.6966, 0.7506, 0.6435], ["Al", 0.5908, 0.252, 0.7079], ["O", 0.3984, 0.1422, 0.8672], ["O", 0.9245, 0.3606, 0.7245], ["O", 0.32, 0.853, 0.795], ["Al", 0.5141, 0.5721, 0.5442], ["O", 0.1983, 0.6142, 0.6193], ["O", 0.0084, 0.3005, 0.9459], ["O", 0.7544, 0.1022, 0.6027], ["O", 0.1728, 0.0132, 0.5532], ["O", 0.6182, 0.983, 0.5529], ["O", 0.3668, 0.9074, 0.5573], ["O", 0.9294, 0.3954, 0.8764], ["O", 0.5381, 0.727, 0.5502], ["Al", 0.7646, 0.9695, 0.896], ["O", 0.3289, 0.8966, 0.6445], ["O", 0.4617, 0.0773, 0.6137], ["Al", 0.6972, 0.0418, 0.7911], ["Al", 0.5565, 0.4925, 0.8589], ["Al", 0.8596, 0.7647, 0.9132], ["O", 0.4648, 0.7738, 0.9516], ["Al", 0.2988, 0.4416, 0.8316], ["O", 0.4651, 0.2961, 0.9544], ["O", 0.791, 0.0218, 0.9469], ["O", 0.5301, 0.0417, 0.7967], ["O", 0.7566, 0.7215, 0.4974], ["Al", 0.2186, 0.6535, 0.6748], ["O", 0.2729, 0.7385, 0.8736], ["O", 0.5199, 0.6529, 0.8671], ["O", 0.8095, 0.7592, 0.8082], ["O", 0.2758, 0.9603, 0.9489], ["O", 0.8544, 0.2453, 0.8116], ["O", 0.8578, 0.0073, 0.8028], ["O", 0.1206, 0.6277, 0.9858], ["Al", 0.3046, 0.88, 0.9022], ["Al", 0.0763, 0.6323, 0.5728], ["O", 0.9435, 0.7673, 0.9586], ["O", 0.2155, 0.0865, 0.6363], ["O", 0.032, 0.928, 0.6278], ["Al", 0.8613, 0.2345, 0.7518], ["O", 0.1234, 0.4801, 0.5569], ["O", 0.1123, 0.7872, 0.5564], ["O", 0.1717, 0.2751, 0.703], ["Al", 0.7773, 0.7804, 0.7503], ["O", 0.5911, 0.0991, 0.6848], ["Al", 0.2361, 0.8662, 0.5276], ["O", 0.7174, 0.6276, 0.7427], ["O", 0.9204, 0.6125, 0.5665], ["O", 0.5262, 0.3493, 0.6588], ["Al", 0.4564, 0.3468, 0.6062], ["O", 0.6139, 0.887, 0.6587], ["O", 0.2888, 0.4887, 0.9534], ["O", 0.1918, 0.522, 0.7094], ["O", 0.9676, 0.4421, 0.4864], ["O", 0.5026, 0.7261, 0.7813], ["O", 0.6169, 0.1169, 0.4555], ["O", 0.6185, 0.1354, 0.985], ["O", 0.0315, 0.229, 0.5448], ["O", 0.8124, 0.7801, 0.6838], ["O", 0.4254, 0.9494, 0.7197], ["Al", 0.3995, 0.8094, 0.7469], ["Al", 0.5094, 0.8723, 0.5314], ["Al", 0.3167, 0.5411, 0.7463], ["Al", 0.5977, 0.1194, 0.5852], ["O", 0.6729, 0.0402, 0.8564], ["Al", 0.0723, 0.3274, 0.8939], ["Al", 0.9039, 0.1821, 0.5817], ["O", 0.1295, 0.1232, 0.9817], ["O", 0.4126, 0.4233, 0.8724], ["O", 0.8517, 0.4984, 0.797], ["O", 0.1592, 0.4765, 0.8593], ["Al", 0.9899, 0.3916, 0.5387], ["Al", 0.1685, 0.6375, 0.848], ["O", 0.4727, 0.5223, 0.7259], ["Al", 0.885, 0.6295, 0.8286], ["Al", 0.7644, 0.9499, 0.5739], ["O", 0.5004, 0.5288, 0.4908], ["O", 0.1127, 0.7713, 0.6801], ["Al", 0.4306, 0.0757, 0.7554], ["O", 0.8818, 0.8773, 0.4555], ["O", 0.6258, 0.6275, 0.9845], ["O", 0.0317, 0.7053, 0.8297], ["Al", 0.7725, 0.659, 0.5493], ["O", 0.0914, 0.0033, 0.7027], ["O", 0.3245, 0.6987, 0.7169], ["O", 0.2774, 0.1042, 0.776], ["Al", 0.2754, 0.2526, 0.7453], ["Al", 0.3154, 0.0113, 0.5982], ["O", 0.6262, 0.6116, 0.6515], ["Al", 0.3546, 0.3699, 0.9254], ["O", 0.2338, 0.2085, 0.4871], ["Al", 0.2277, 0.4566, 0.6007], ["Al", 0.5788, 0.4896, 0.6816], ["O", 0.287, 0.3872, 0.7777]]}, "definitions": "The barrier for holes is the channel's valence edge less the insulator's, and that for electrons is the insulator's conduction edge less the channel's. By our own rule, the glass's valence edge passes over one filled level for every 20 anions, which in oxides usually puts it 0.2 to 0.7 eV under the highest, and with nitrogen can put it further. Its conduction edge passes over up to as many empty levels that are spread over fewer than ten atoms.", "run_times": ["r²SCAN and HSE06 on the channel's crystal in our DFT code (8 atoms): 26 s on 16 vCPUs (Intel Xeon).", "melt, quench and vibrations of the glass with PET-MAD, 6 runs (125 atoms): 1,840 to 2,189 s each on 4 vCPUs (Intel Xeon).", "r²SCAN relaxation of the glass in our DFT code, 6 runs (125 atoms): 111 to 282 s each on 16 vCPUs (AMD EPYC, Intel Xeon).", "levels of the glass in our DFT code, once with HSE06 and twice with dielectric-dependent PBE0, 6 runs (125 atoms): 141 to 354 s each on 16 vCPUs (AMD EPYC, Intel Xeon).", "melt and quench of the insulator on the channel with PET-MAD, 10 runs (239 atoms): 743 to 2,150 s each on 16 vCPUs (AMD EPYC, Intel Xeon).", "r²SCAN relaxation of the stack in our DFT code, 10 runs (239 atoms): 76 to 174 s each on 16 vCPUs (AMD EPYC, Intel Xeon)."]}